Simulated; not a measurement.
{"formula": "La3YCo2", "space_group": "C2/m", "property": "Bader charges", "method": {"name": "r²SCAN, with Bader's analysis of the density", "program": "our DFT code", "known_error": "In our tests on over 100 crystals, our DFT code's and VASP's mean charges of an element differed by 0.01 e in the median, and by about 0.3 e at most, in perchlorates, where our DFT code's match a calculation with all the electrons."}, "notes": ["Sites are numbered by element in the order of the structure's list, and are given only where an element's atoms differ by 0.05 e or more.", "A Bader charge is not an oxidation state: in a salt it's usually smaller, and in an alloy it also counts how the atoms share the space.", "Our own script averages the atoms' charges, and gives any maximum of the density on a bond between two like atoms of a non-metal or metalloid to those atoms.", "Electrons between the atoms, as in an electride, count as an atom's unless the density has a maximum there.", "The remaining notes are on the crystal's structure and ground state.", "r²SCAN puts the magnetic metals Cr, Fe and Co too low in energy beside many of their compounds, so one that has been made can seem unstable, most of all where that element is among its competing phases."], "caution": "The crystal's structure or ground state is in some doubt; see the notes after the results.", "structure": {"cell": {"a": 16.911, "b": 4.034, "c": 12.114, "beta": 123.64}, "sites": [["La", "4i", 0.0483, 0, 0.2017], ["La", "4i", 0.1888, 0, 0.5601], ["La", "4i", 0.3035, 0, 0.9343], ["Y", "4i", 0.4319, 0, 0.3193], ["Co", "4i", 0.1353, 0, 0.8631], ["Co", "4i", 0.3819, 0, 0.6095]], "relaxed_in": "r²SCAN", "starting_structure": "a calculated one from the Alexandria database"}, "values": {"mean_charges_e": {"La": 0.76, "Y": 1.21, "Co": -1.75}, "charges_of_unlike_sites_e": {"La1": 0.8, "La2": 0.74, "La3": 0.75}, "mean_basin_volumes_Å3": {"La": 31.7, "Y": 22.4, "Co": 27.2}}, "ground_state": {"method": "r²SCAN", "program": "our DFT code", "energy_above_hull_meV_per_atom": 123, "magnetic_order": "ferromagnetic", "kind_of_order_is_decided_in_this_method": false}, "notes_on_the_results": {"notes": ["The remaining notes are on the crystal's structure and ground state.", "The magnetic order is undecided, since the lowest states are too close to rank with confidence. DFT often gives a metal weak moments that the real one lacks, so this one's may not be real."]}, "run_times": {"this_property": ["Our DFT code, r²SCAN single point with Bader charges, 2 runs (12 atoms, 288 k-points, spin-polarised): 2.6 to 4.0 min each on 16 vCPUs (AMD EPYC)."]}}